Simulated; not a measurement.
{"formula": "Li2B6O9F2", "space_group": "Cc", "property": "band gap", "method": {"name": "HSE06, without phonons or spin–orbit coupling, but for the values that name the coupling", "program": "dft"}, "notes": ["HSE06's band edges were sought on its k-mesh, at points where the ground state's bands lie at or near their edges, and where its own levels pointed to a narrower gap. So a place that symmetry doesn't fix is usually taken from those bands, and is only rough.", "Coordinates of k are in the reciprocal axes of the conventional cell."], "structure": {"cell": {"a": 4.817, "b": 16.19, "c": 10.027, "beta": 91.91}, "sites": [["Li", "4a", 0, 0.036, 0], ["Li", "4a", 0.0807, 0.2545, 0.17], ["B", "4a", -0.007, 0.0951, 0.707], ["B", "4a", 0.039, 0.3683, 0.6027], ["B", "4a", 0.2295, 0.2573, 0.4608], ["B", "4a", 0.245, 0.4663, 0.765], ["B", "4a", 0.3429, 0.1634, 0.8754], ["B", "4a", 0.4835, 0.148, 0.3419], ["O", "4a", 0.0235, 0.269, 0.3651], ["O", "4a", 0.1549, 0.4178, 0.868], ["O", "4a", 0.1813, 0.153, 0.7664], ["O", "4a", 0.192, 0.4442, 0.6355], ["O", "4a", 0.2514, 0.3057, 0.5701], ["O", "4a", 0.342, 0.1174, 0.9892], ["O", "4a", 0.3822, 0.1636, 0.2157], ["O", "4a", 0.3951, 0.4656, 0.3027], ["O", "4a", 0.4248, 0.1974, 0.4483], ["F", "4a", 0.1241, 0.054, 0.6004], ["F", "4a", 0.2654, 0.3597, 0.1516]], "relaxed_in": "r²SCAN", "starting_structure": "a calculated one from the Materials Project"}, "values": {"band_gap_eV": 8.11, "gap_type": "indirect", "valence_top_at": "near k = (0.44, 0.03, 0.44)", "conduction_bottom_at": "Γ", "least_direct_gap_eV": 8.2, "least_direct_gap_at": "Γ", "band_gap_with_spin_orbit_eV": 8.11}, "ground_state": {"method": "r²SCAN", "program": "dft", "energy_above_hull_meV_per_atom": 0, "band_gap_eV": 6.93, "magnetic_order": "none"}, "notes_on_the_results": {"notes": ["Spin–orbit coupling doesn't change the gap in r²SCAN on this structure, and so is taken not to change HSE06's."], "on_the_method": {"known_error": "In our tests on 19 crystals other than halides to which it gave over 6 eV, HSE06 missed the measured gap, mostly an edge of absorption, by 0.65 eV on average, and was usually too narrow."}}, "run_times": {"this_property": ["HSE06 single point with band energies (38 atoms, 20 k-points, bands at 5 k-points): 70 s on 16 vCPUs (AMD EPYC).", "r²SCAN+SOC single point with band energies (38 atoms, 30 k-points, with a search for the band edges over many further k-points): 92 s on 16 vCPUs (AMD EPYC).", "Together these used 43 vCPU-minutes.", "Of these, the runs added for a study of the band edges with spin–orbit coupling (methods run: r²SCAN+SOC) used 25 vCPU-minutes.", "A calculation may also rest on runs that weren't added for it."]}}